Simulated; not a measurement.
{"formula": "BaCa11", "space_group": "P6/mmm", "property": "Bader charges", "method": {"name": "r²SCAN, with Bader's analysis of the density", "program": "our DFT code", "known_error": "In our tests on over 100 crystals, our DFT code's and VASP's mean charges of an element differed by 0.01 e in the median, and by about 0.3 e at most, in perchlorates, where our DFT code's match a calculation with all the electrons."}, "notes": ["Sites are numbered by element in the order of the structure's list, and are given only where an element's atoms differ by 0.05 e or more.", "A Bader charge is not an oxidation state: in a salt it's usually smaller, and in an alloy it also counts how the atoms share the space.", "Our own script averages the atoms' charges, and gives any maximum of the density on a bond between two like atoms of a non-metal or metalloid to those atoms."], "caution": "Some of these results are doubtful; see the notes after them.", "values": {"mean_charges_e": null}, "structure": {"cell": {"a": 12.742, "c": 3.887}, "sites": [["Ba", "1a", 0, 0, 0], ["Ca", "2c", "1/3", "2/3", 0], ["Ca", "3f", 0.5, 0, 0], ["Ca", "6m", 0.1782, 0.3564, 0.5]], "relaxed_in": "r²SCAN", "starting_structure": "a calculated one from the Alexandria database"}, "ground_state": {"method": "r²SCAN", "program": "our DFT code", "energy_above_hull_meV_per_atom": 29, "magnetic_order": "antiferromagnetic"}, "notes_on_the_results": {"notes": ["A run for this analysis departs from the ground state's: a moment differs by 0.25 μB. So one of the two isn't converged, or they are in different states. For that reason its figures, which follow, don't count as the crystal's values.", "Bader charges, in e, as each element's mean: Ba +0.54 and Ca −0.03.", "The density has maxima away from the nuclei, whose 0.26 electrons per formula unit belong to no atom.", "Where an element's atoms differ, their charges by site are: Ca1 −1.70, Ca2 +0.48 and Ca3 +0.28.", "The atoms' regions have mean volumes, in Å³, of: Ba 46.4 and Ca 45.0.", "The remaining notes are on the crystal's structure and ground state.", "DFT often gives a metal weak moments that the real one lacks, so this one's may not be real."]}, "run_times": {"this_property": ["Our DFT code, r²SCAN single point with Bader charges, 2 runs (24 atoms, 104 k-points, spin-polarised): 6.5 to 6.7 min each on 16 vCPUs (AMD EPYC)."]}}